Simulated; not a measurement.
{"material": "amorphous AlLaO₃ on Ge", "family": "amorphous insulators on silicon, germanium and other cubic channels", "design": {"channel": "Ge", "host": "Al", "guest": "La", "share": 0.5, "nitrogen": 0}, "what": "one cell of amorphous AlLaO₃", "formula": "Al21La21O63", "method": "Quenched from the melt with the learned potential PET-MAD, which also gave the vibrations, and relaxed with its cell in r²SCAN (our DFT code). The gap with vibrations is from one snapshot, so its difference from the gap at rest is noisy. A gap is at Γ. It passes over one filled level for every 20 anions, and up to as many empty ones that are spread over fewer than ten atoms. The optical permittivity is from r²SCAN in VASP.", "check_against_measurements": {"summary": "This method failed its check, against internal photoemission from one group on 12 channels and photoemission from seven groups on silicon. Between channels, a change in the insulator's conduction edge over the channel's valence edge was 0.68 eV off (root mean square), where 0.5 was allowed and predicting no change gives 0.70. A change of insulator was 0.69 eV off for electrons, against 0.64, and 0.87 for holes, against 0.92. Without silica, both were about twice as far off as predicting no change. Against internal photoemission, the conduction edges of insulators other than silica lay 0.5 eV too low on silicon, on average, and 0.5 eV too high on germanium. Barriers for holes were 0.7 eV too high on average, and Al₂O₃'s and HfO₂'s on silicon 0.9 to 2.3 eV too high. Nine of the alloy channels weren't compared, SiGe among them. The channel's gap, which the barrier for electrons subtracts, is unchecked, as are the density, the permittivity and the bonds.", "properties": {}}, "caveats": ["By our own rule, a cell is partly crystallised if its cations' strongest Bragg peak is over half a perfect crystal's. Glassy ones have 0.15 to 0.4 of it, and some lie between.", "The hybrid's gaps of these glasses can miss those of real films by about 2 eV either way. Silica's is 9.9 eV against a measured 8.9 (Afanas'ev and Stesmans, 2000)."], "quench_ps": 13.8, "partly_crystallised": false, "density_g_cm3": 4.548, "optical_permittivity_zz": 3.309, "gap_ev": {"r2scan": 4.181, "hse06": 5.214, "dielectric_dependent_pbe0": 6.419, "dielectric_dependent_pbe0_with_vibrations": 6.128}, "cations": {"Al": {"anions_around": 4.0, "median_bond_angstrom": 1.769}, "La": {"anions_around": 6.381, "median_bond_angstrom": 2.48}}, "largest_force_left_ev_angstrom": 0.027, "structure_from_learned_potential": {"lattice_angstrom": [[11.769, 0.0, 0.0], [0.0, 11.769, 0.0], [0.0, 0.0, 11.769]], "sites_fractional": [["O", 0.5381, 0.4211, 0.8915], ["Al", 0.0869, 0.7463, 0.3027], ["La", 0.6273, 0.6845, 0.2011], ["La", 0.3375, 0.705, 0.0844], ["Al", 0.2653, 0.1292, 0.8641], ["Al", 0.8787, 0.2157, 0.0464], ["O", 0.0521, 0.9625, 0.1414], ["O", 0.5011, 0.3747, 0.1165], ["O", 0.5181, 0.6124, 0.025], ["O", 0.1519, 0.1579, 0.7669], ["O", 0.5312, 0.0507, 0.005], ["O", 0.0701, 0.6741, 0.434], ["La", 0.025, 0.8442, 0.5568], ["La", 0.6868, 0.7979, 0.6265], ["O", 0.2397, 0.1085, 0.3957], ["La", 0.2307, 0.0854, 0.5903], ["Al", 0.793, 0.8286, 0.3747], ["La", 0.4601, 0.3084, 0.7429], ["Al", 0.9013, 0.6322, 0.7273], ["Al", 0.7861, 0.7827, 0.9444], ["O", 0.0248, 0.9099, 0.7493], ["O", 0.3816, 0.6912, 0.5394], ["O", 0.5756, 0.0739, 0.4266], ["O", 0.5769, 0.957, 0.229], ["O", 0.3311, 0.2801, 0.5831], ["Al", 0.4629, 0.4744, 0.0129], ["La", 0.3278, 0.5666, 0.3689], ["O", 0.044, 0.041, 0.5297], ["O", 0.8391, 0.9112, 0.2571], ["La", 0.6445, 0.5959, 0.8673], ["O", 0.6432, 0.826, 0.4023], ["O", 0.0456, 0.6176, 0.6796], ["La", 0.731, 0.1092, 0.2772], ["O", 0.6824, 0.2518, 0.1597], ["O", 0.8992, 0.1704, 0.1881], ["La", 0.0291, 0.0914, 0.3155], ["O", 0.3136, 0.4872, 0.0135], ["Al", 0.5439, 0.9355, 0.3746], ["La", 0.4063, 0.2279, 0.3829], ["O", 0.7752, 0.1477, 0.9604], ["O", 0.8433, 0.1495, 0.6688], ["O", 0.476, 0.4854, 0.5043], ["O", 0.7119, 0.9598, 0.7381], ["La", 0.6039, 0.2271, 0.9791], ["Al", 0.6016, 0.4092, 0.4822], ["O", 0.3464, 0.2429, 0.9128], ["O", 0.3392, 0.0322, 0.7768], ["O", 0.4553, 0.6424, 0.2462], ["O", 0.1547, 0.1594, 0.1665], ["Al", 0.9189, 0.4265, 0.8929], ["La", 0.5303, 0.9555, 0.8333], ["O", 0.9883, 0.7319, 0.1873], ["O", 0.8622, 0.3671, 0.0188], ["O", 0.32, 0.3728, 0.2918], ["La", 0.1887, 0.5413, 0.8574], ["Al", 0.8306, 0.5857, 0.4658], ["O", 0.8392, 0.6643, 0.594], ["Al", 0.9347, 0.8695, 0.1444], ["La", 0.2636, 0.9524, 0.2712], ["O", 0.834, 0.7345, 0.8105], ["O", 0.9443, 0.4891, 0.4932], ["O", 0.1712, 0.3877, 0.7301], ["Al", 0.6208, 0.3771, 0.212], ["O", 0.2468, 0.7185, 0.9054], ["O", 0.4027, 0.8997, 0.4117], ["O", 0.5015, 0.8909, 0.6299], ["O", 0.8711, 0.8841, 0.0081], ["O", 0.196, 0.4918, 0.5144], ["O", 0.7041, 0.5008, 0.2008], ["O", 0.9953, 0.1482, 0.9762], ["Al", 0.0962, 0.0772, 0.056], ["La", 0.8937, 0.5478, 0.1341], ["Al", 0.0676, 0.5628, 0.5344], ["La", 0.8378, 0.3666, 0.6229], ["O", 0.9547, 0.3211, 0.7985], ["O", 0.3586, 0.4992, 0.6994], ["O", 0.2453, 0.8824, 0.6054], ["O", 0.8357, 0.5054, 0.7868], ["O", 0.6401, 0.7975, 0.9101], ["O", 0.6266, 0.31, 0.5959], ["O", 0.7785, 0.6613, 0.0375], ["O", 0.0132, 0.5251, 0.9523], ["O", 0.0222, 0.2626, 0.5881], ["Al", 0.3822, 0.8397, 0.5521], ["Al", 0.452, 0.5855, 0.6158], ["Al", 0.4753, 0.008, 0.1328], ["La", 0.1981, 0.8825, 0.8166], ["O", 0.0892, 0.8873, 0.3568], ["O", 0.8121, 0.6786, 0.35], ["O", 0.8557, 0.1548, 0.4344], ["O", 0.5715, 0.6323, 0.6904], ["O", 0.5838, 0.3379, 0.352], ["O", 0.2241, 0.7174, 0.2509], ["Al", 0.0747, 0.2771, 0.7281], ["Al", 0.2632, 0.4115, 0.6162], ["O", 0.5682, 0.1527, 0.7769], ["O", 0.7242, 0.4874, 0.4897], ["Al", 0.9401, 0.1406, 0.5564], ["La", 0.2959, 0.2876, 0.1166], ["La", 0.8842, 0.0322, 0.838], ["La", 0.6622, 0.1028, 0.6055], ["O", 0.4015, 0.1216, 0.2028], ["O", 0.3794, 0.8928, 0.1174], ["O", 0.8378, 0.8842, 0.5047], ["O", 0.203, 0.0347, 0.9617]]}, "structure_after_r2scan": {"lattice_angstrom": [[11.986, 0.1, -0.086], [0.1, 11.804, -0.058], [-0.086, -0.058, 11.593]], "sites_fractional": [["O", 0.5398, 0.4216, 0.8891], ["Al", 0.09, 0.746, 0.3006], ["La", 0.6255, 0.6796, 0.2052], ["La", 0.3406, 0.7022, 0.086], ["Al", 0.2722, 0.1358, 0.8644], ["Al", 0.8747, 0.2164, 0.0454], ["O", 0.0517, 0.967, 0.1371], ["O", 0.501, 0.3737, 0.1149], ["O", 0.5165, 0.6111, 0.025], ["O", 0.1601, 0.168, 0.7669], ["O", 0.5301, 0.0495, 0.0053], ["O", 0.0657, 0.6754, 0.4314], ["La", 0.0357, 0.845, 0.5589], ["La", 0.6875, 0.7947, 0.6288], ["O", 0.244, 0.1066, 0.3967], ["La", 0.2299, 0.0854, 0.591], ["Al", 0.7983, 0.8261, 0.3766], ["La", 0.4638, 0.3145, 0.7351], ["Al", 0.897, 0.6307, 0.728], ["Al", 0.7842, 0.7832, 0.9439], ["O", 0.0343, 0.9162, 0.7544], ["O", 0.3794, 0.6876, 0.5366], ["O", 0.574, 0.0731, 0.4303], ["O", 0.5738, 0.9537, 0.2291], ["O", 0.3276, 0.2819, 0.5817], ["Al", 0.4623, 0.4733, 0.0104], ["La", 0.3281, 0.563, 0.3677], ["O", 0.0449, 0.0425, 0.529], ["O", 0.8439, 0.9127, 0.2619], ["La", 0.6444, 0.5938, 0.8687], ["O", 0.6508, 0.8312, 0.4066], ["O", 0.0368, 0.6185, 0.6754], ["La", 0.7292, 0.1049, 0.2762], ["O", 0.6823, 0.2497, 0.1593], ["O", 0.8937, 0.1642, 0.1873], ["La", 0.0272, 0.0957, 0.3147], ["O", 0.3152, 0.4896, 0.0118], ["Al", 0.5452, 0.9345, 0.3771], ["La", 0.407, 0.2255, 0.3847], ["O", 0.7725, 0.1536, 0.9546], ["O", 0.8493, 0.1503, 0.6741], ["O", 0.4789, 0.4814, 0.5072], ["O", 0.7125, 0.962, 0.7347], ["La", 0.5993, 0.225, 0.9778], ["Al", 0.6034, 0.4068, 0.481], ["O", 0.3547, 0.2476, 0.9113], ["O", 0.3404, 0.0325, 0.7794], ["O", 0.4562, 0.6405, 0.2511], ["O", 0.1454, 0.1722, 0.1678], ["Al", 0.9214, 0.4279, 0.8996], ["La", 0.531, 0.9571, 0.8272], ["O", 0.9889, 0.7358, 0.1866], ["O", 0.8663, 0.3684, 0.0249], ["O", 0.3203, 0.3703, 0.2903], ["La", 0.1827, 0.544, 0.8608], ["Al", 0.8257, 0.5795, 0.4605], ["O", 0.8209, 0.6443, 0.5979], ["Al", 0.9362, 0.8739, 0.145], ["La", 0.2651, 0.9517, 0.2725], ["O", 0.8378, 0.7393, 0.8092], ["O", 0.9434, 0.4887, 0.4855], ["O", 0.1666, 0.395, 0.7265], ["Al", 0.6192, 0.3745, 0.2122], ["O", 0.2468, 0.7198, 0.9054], ["O", 0.4069, 0.8973, 0.412], ["O", 0.5008, 0.8797, 0.6329], ["O", 0.8654, 0.8857, 0.0101], ["O", 0.1917, 0.4925, 0.5095], ["O", 0.6999, 0.4976, 0.2008], ["O", 0.9888, 0.1469, 0.9734], ["Al", 0.0942, 0.0851, 0.0556], ["La", 0.8906, 0.5526, 0.1402], ["Al", 0.0633, 0.562, 0.5292], ["La", 0.841, 0.3718, 0.6234], ["O", 0.9604, 0.3277, 0.7997], ["O", 0.3548, 0.5004, 0.6973], ["O", 0.2496, 0.8825, 0.6068], ["O", 0.8361, 0.5071, 0.7952], ["O", 0.6417, 0.7969, 0.9012], ["O", 0.6323, 0.314, 0.5999], ["O", 0.7754, 0.6642, 0.0387], ["O", 0.0144, 0.5252, 0.962], ["O", 0.0191, 0.2634, 0.5865], ["Al", 0.3826, 0.8356, 0.5519], ["Al", 0.4498, 0.584, 0.6174], ["Al", 0.4722, 0.0055, 0.1314], ["La", 0.2038, 0.8897, 0.8251], ["O", 0.0972, 0.8869, 0.3547], ["O", 0.809, 0.6754, 0.3449], ["O", 0.8516, 0.1491, 0.4371], ["O", 0.5684, 0.629, 0.6922], ["O", 0.5796, 0.3326, 0.3514], ["O", 0.2234, 0.7084, 0.2496], ["Al", 0.0762, 0.282, 0.7271], ["Al", 0.2592, 0.414, 0.6147], ["O", 0.5636, 0.1521, 0.771], ["O", 0.7267, 0.4765, 0.4745], ["Al", 0.9404, 0.1402, 0.5588], ["La", 0.2956, 0.2859, 0.1137], ["La", 0.8821, 0.026, 0.8397], ["La", 0.6707, 0.1093, 0.6061], ["O", 0.3988, 0.1201, 0.202], ["O", 0.3773, 0.8926, 0.1134], ["O", 0.8486, 0.8683, 0.5114], ["O", 0.2078, 0.0511, 0.9677]]}, "run_times": ["r²SCAN and HSE06 on the channel's crystal in our DFT code (8 atoms): 44 s on 16 vCPUs (Intel Xeon).", "melt, quench and vibrations of the glass with PET-MAD, 6 runs (105 atoms): 854 to 948 s each on 4 vCPUs (Intel Xeon).", "r²SCAN relaxation of the glass in our DFT code, 6 runs (105 atoms): 147 to 746 s each on 16 vCPUs (AMD EPYC, Intel Xeon).", "levels of the glass in our DFT code, once with HSE06 and twice with dielectric-dependent PBE0, 6 runs (105 atoms): 318 to 396 s each on 16 vCPUs (AMD EPYC, Intel Xeon).", "melt and quench of the insulator on the channel with PET-MAD, 10 runs (234 atoms): 1,223 to 1,320 s each on 16 vCPUs (AMD EPYC).", "r²SCAN relaxation of the stack in our DFT code, 10 runs (234 atoms): 222 to 521 s each on 16 vCPUs (AMD EPYC, Intel Xeon)."]}